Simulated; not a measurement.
{"formula": "Sr3CdO4", "space_group": "Cmmm", "property": "band gap", "method": {"name": "HSE06, without phonons or spin–orbit coupling, but for the values that name the coupling", "program": "dft", "known_error": "In our tests on 31 oxides and halides of Zn, Cd, Ga, In, Ge, Sn or Sb, HSE06's gap was nearly always narrower than the measured one, by 0.55 eV on average."}, "notes": ["Coordinates of k are in the reciprocal axes of the conventional cell."], "caution": "The crystal's structure or ground state is in some doubt; see the notes after the results.", "values": {"band_gap_eV": 3.55, "gap_type": "indirect", "valence_top_at": "zone-boundary point k = (0.5, 0.5, 0.5)", "conduction_bottom_at": "Γ", "least_direct_gap_eV": 3.72, "least_direct_gap_at": "Γ", "band_gap_with_spin_orbit_eV": 3.55}, "structure": {"cell": {"a": 7.091, "b": 10.095, "c": 3.584}, "sites": [["Sr", "2a", 0, 0, 0], ["Sr", "4f", 0.25, 0.25, 0.5], ["Cd", "2b", 0.5, 0, 0], ["O", "4h", 0.2579, 0, 0.5], ["O", "4i", 0, 0.2512, 0]], "relaxed_in": "r²SCAN", "starting_structure": "a calculated one from the Alexandria database"}, "ground_state": {"method": "r²SCAN", "program": "dft", "energy_above_hull_meV_per_atom": 30, "band_gap_eV": 2.7, "magnetic_order": "none"}, "notes_on_the_results": {"notes": ["Spin–orbit coupling doesn't change the gap in r²SCAN on this structure, and so is taken not to change HSE06's.", "The remaining notes are on the crystal's structure and ground state.", "Learned potentials relaxed some other structures of this formula and put them higher, and DFT didn't calculate them, so one may still be lower."]}, "run_times": {"this_property": ["HSE06 single point with band energies (8 atoms, 105 k-points, bands at 7 k-points): 12 s on 16 vCPUs (Intel Xeon).", "r²SCAN+SOC single point with band energies (8 atoms, 80 k-points, with a search for the band edges over many further k-points): 10 s on 16 vCPUs (Intel Xeon).", "Together these used 5.9 vCPU-minutes.", "Of these, the runs added for a study of the band edges with spin–orbit coupling (methods run: r²SCAN+SOC) used 2.7 vCPU-minutes.", "A calculation may also rest on runs that weren't added for it."]}}